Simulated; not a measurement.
{"formula": "C12H36I4O6S6Zn", "space_group": "R-3", "property": "spin–orbit splittings at the band edges", "method": {"name": "r²SCAN with spin–orbit coupling", "program": "dft", "known_error": "In our tests on 11 semiconductors with no atom heavier than tellurium, r²SCAN's split-off energies were typically 5% under the measured ones (in Carrier and Wei, arXiv:cond-mat/0403409), while its gaps are usually too narrow, and its spin splittings have had only one test against measurement (Sakano et al., arXiv:1205.3005)."}, "notes": ["The bands, and so the gap, were made self-consistent with spin–orbit coupling, with no atom moved.", "The crystal has an inversion, which with time reversal keeps every level twofold, so no band's spins are split.", "Coordinates of k are in the reciprocal axes of the conventional cell.", "The remaining notes are on the crystal's structure and ground state.", "In a crystal of molecules, the gap in r²SCAN+rVV10 was typically 35 to 45% narrower than by G₀W₀ in our tests.", "With spin–orbit coupling a gap in r²SCAN+rVV10 is usually too narrow, so it needn't be nearer the real one than the gap without."], "structure": {"cell": {"a": 11.649, "c": 19.026}, "sites": [["Zn", "3a", 0, 0, 0], ["H", "18f", 0.0008, 0.3732, 0.2961], ["H", "18f", 0.0158, 0.7353, 0.1685], ["H", "18f", 0.0116, 0.7607, 0.651], ["H", "18f", 0.0136, 0.2486, 0.1949], ["H", "18f", 0.062, 0.613, 0.1898], ["H", "18f", 0.0501, 0.79, 0.3047], ["C", "18f", 0.0112, 0.6585, 0.9859], ["C", "18f", 0.0155, 0.3132, 0.1528], ["O", "18f", 0.0592, 0.1713, 0.0606], ["S", "18f", 0.044, 0.7874, 0.9244], ["I", "6c", 0, 0, 0.2505], ["I", "6c", 0, 0, 0.4234]], "relaxed_in": "r²SCAN+rVV10", "starting_structure": "a measured one from the Crystallography Open Database"}, "values": {"r²SCAN_gap_without_the_coupling_eV": 2.1, "r²SCAN_gap_with_the_coupling_eV": 2.0, "valence_top_at": "near k = (0, 0, 0.75)", "conduction_bottom_at": "near k = (0, 0, 0.75)", "valence_spin_splitting_meV": 0, "valence_spin_splitting_coefficient_α_eV_Å": 0, "conduction_spin_splitting_meV": 0, "conduction_spin_splitting_coefficient_α_eV_Å": 0}, "ground_state": {"method": "r²SCAN+rVV10", "program": "dft", "energy_above_hull_meV_per_atom": 123, "magnetic_order": "none"}, "notes_on_the_results": {"notes": ["Without the coupling, neither edge is a threefold level that lies clear of the other bands, so no split-off energy is given.", "The remaining notes are on the crystal's structure and ground state.", "Its volume ends 7% smaller than in the measured structure from which it began. The calculation leaves out thermal and zero-point expansion."]}, "run_times": {"this_property": ["r²SCAN single point, 2 runs (65 atoms): 6 s (3×3×3 k-mesh) and 8 s (4×4×4 k-mesh) on 16 vCPUs (AMD EPYC).", "r²SCAN single point with band energies, 2 runs (65 atoms, 3×3×3 k-mesh): 16 s (bands at 29 k-points) and 29 s (bands at 31 k-points) on 16 vCPUs.", "r²SCAN+SOC single point with band energies (65 atoms, 3×3×3 k-mesh, with a search for the band edges over many further k-points): 67 s on 16 vCPUs (AMD EPYC).", "Together these used 34 vCPU-minutes."]}}